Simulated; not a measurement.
{"material": "Cr₃Si on InAlAs₂(001)", "family": "semiconductors under one contact", "design": {"semiconductor": "InAlAs2", "face": "(001)", "contact": "Cr3Si"}, "name": "Cr₃Si on InAlAs₂(001)", "semiconductor": "InAlAs2", "semiconductor_face": "(001)", "contact": "Cr3Si", "contact_structure": "A15", "contact_space_group": "Pm-3n", "spin": "none, so any magnetic order is left out", "terminating_element": null, "segregated_element": null, "method": "Periodic cells of alternating semiconductor and contact, each with two interfaces and its own orientation of the contact, which takes the strain. The learned potential PET-MAD chose each cell's endings and arrangement. Our DFT code then relaxed all but the semiconductor's middle in r²SCAN (PAW, 480 eV). A barrier joins r²SCAN's Fermi level to the bulk's HSE06 band edges through the electrostatic potential in that middle, with spin–orbit coupling in the valence edge. It and the interface energy are means of the cell's two interfaces. The interface energy is against the bulk semiconductor and the strained contact, whose strain energy is the learned potential's, at the chemical potentials given, which are in the middle of any range that is left free, and against the pure element for any added atoms. That with no reservoir has each cell at the potentials that favour it least, of those that the two crystals allow with the difference between the two mixed elements held as given. A relaxation has settled once its forces are under 0.12 eV/Å and the next step promises under 0.03 eV, or once they are under 0.35 eV/Å and two steps have gained under 0.03 eV.", "check_against_measurements": {"summary": "The calculated electron barriers were compared with 84 published values, for cleanly laid metals and a few silicides on 16 semiconductors, and their difference between two semiconductors under one contact was 0.42 eV off (root mean square), or 0.38 eV without two partly finished cases. Diamond, SiC, GaN and ZnO were then set aside, as their barriers had been 0.6 to 1.2 eV off in separate checks of changing the contact, and on the other eleven it was 0.30 eV off, against 0.58 eV for predicting none, with barriers that were 0.16 eV too low on average, and nearly 0.4 eV on ZnS, ZnTe and CdTe. The difference between two contacts on one III–V crystal was worse than predicting none, and so was that between two nitrides or other such compounds on Si or Ge. On Ge, counting a later comparison, six of the seven contacts that were calculated under 0.35 eV measure 0.49 to 0.60. The ordered alloys, InAs, GaSb, AlSb, AlP, BP, BAs, BeTe, CdSe, the polar faces of CdS, compound contacts on any of these but Si and Ge, hole barriers, interface energies and the effect of changing the face are unchecked.", "properties": {"electron barrier": {"bar": "missed, with an error in a change of 0.42 eV, against a bar of 0.40 and 1.50 for predicting no change, once two partly finished cases are counted", "least_change_taken_as_resolved": "0.45 eV"}}, "failed": {"a barrier's change between two contacts on one III–V crystal": "an error in a change of 0.22 eV, against a bar of 0.40 and 0.17 for predicting no change", "a barrier's change between two nitrides or other such compounds on Si or Ge": "an error in a change of 0.36 eV, against a bar of 0.40 and 0.26 for predicting no change"}}, "notes": ["with one cell, the barrier is that of the arrangement found, and another search could give a different one", "arsenic's chemical potential is against its layers as r²SCAN relaxed them, which lie much further apart than in grey arsenic", "every interface is clean and at 0 K; the search lets the outer 3 to 4 Å of each crystal mix, which for a reactive metal can take up most or all of the contact, as that may be only 11 Å thick", "the search is short and can miss the lowest arrangement, and the barriers have no image lowering or band bending", "the k-mesh is shifted to leave out the zone's centre, so states at a band's very edge aren't sampled; a negative barrier means that the Fermi level lies in the band, and its size is rough", "VASP supplied the band edges' small steps from the k-mesh to the true extrema, and the spin–orbit shift", "the two mixed elements' chemical potentials differ as the energies of formation of InAs and AlAs do, or as nearly as the contact allows", "InAlAs₂ is an ordered crystal, which stands for the alloy with equal parts"], "caution": "Some of these results are doubtful; see the notes after them.", "electron_barrier_eV": 0.57, "hole_barrier_eV": 0.79, "hse06_band_gap_eV": 1.36, "interface_energy_J_per_m2": 1.98, "interface_energy_with_no_reservoir_J_per_m2": 2.14, "values_are": "means over the cells", "cells_without_a_result": 0, "barrier_standard_error_eV": 0.14, "barrier_standard_error_is": "from the 0.14 eV by which such a contact's cells usually scatter", "chemical_potentials_against_the_elements_eV": {"In": -0.37, "Al": -0.85, "As": -0.37, "Cr": -0.23, "Si": -0.7}, "cells": [{"contact_face": "(100)", "contact_strains_percent": [3.7, 3.7], "area_angstrom2": 86.3, "formula": "Al20As45Cr85In21Si28", "electron_barrier_eV": 0.57, "hole_barrier_eV": 0.79, "interface_energy_J_per_m2": 1.98, "rough_electron_barriers_at_the_semiconductors_upper_and_lower_faces_from_the_field_in_its_middle_eV": [0.5, 0.63], "k_mesh": [4, 4, 1], "largest_force_eV_per_angstrom": 0.088, "relaxation_settled": true, "thickest_mixed_layer_angstrom": 0.0, "contact_atoms": 113, "contact_atoms_over_3.6_angstrom_from_the_semiconductors": 83, "structure_from_the_learned_potential": {"lattice_angstrom": [[4.156, 8.311, 0.0], [-8.311, 4.156, 0.0], [3.679, 1.752, 40.701]], "species": ["Cr", "Cr", "Cr", "Cr", "Cr", "Cr", "Cr", "Cr", "Cr", "Cr", "Cr", "Cr", "Si", "Cr", "Cr", "Cr", "Si", "Si", "Si", "Cr", "Cr", "Cr", "Cr", "Cr", "As", "As", "As", "As", "As", "In", "In", "In", "In", "In", "In", "As", "As", "As", "As", "As", "Al", "Al", "Al", "Al", "Al", "As", "As", "As", "As", "As", "In", "In", "In", "In", "In", "As", "As", "As", "As", "As", "Al", "Al", "Al", "Al", "Al", "As", "As", "As", "As", "As", "In", "In", "In", "In", "In", "As", "As", "As", "As", "As", "Al", "Al", "Al", "Al", "Al", "As", "As", "As", "As", "As", "In", "In", "In", "In", "In", "As", "As", "As", "As", "As", "Al", "Al", "Al", "Al", "Al", "As", "As", "As", "As", "As", "Cr", "Cr", "Cr", "Si", "Si", "Cr", "Cr", "Cr", "Si", "Si", "Cr", "Cr", "Cr", "Cr", "Cr", "Cr", "Cr", "Si", "Si", "Cr", "Cr", "Cr", "Cr", "Cr", "Cr", "Cr", "Si", "Cr", "Si", "Cr", "Cr", "Cr", "Cr", "Si", "Si", "Si", "Si", "Cr", "Cr", "Cr", "Cr", "Cr", "Cr", "Cr", "Cr", "Cr", "Cr", "Cr", "Cr", "Cr", "Cr", "Cr", "Cr", "Si", "Si", "Si", "Si", "Cr", "Cr", "Cr", "Cr", "Cr", "Cr", "Cr", "Cr", "Si", "Si", "Si", "Si", "Cr", "Cr", "Cr", "Cr", "Cr", "Cr", "Cr", "Cr", "Cr", "Cr", "Cr", "Cr", "Cr", "Cr", "Cr", "Cr", "Si", "Si", "Si", "Si"], "cartesian_positions_angstrom": [[-3.186, 10.647, -16.502], [-1.094, 4.457, -16.472], [0.975, 8.604, -16.452], [-5.254, 6.504, -16.424], [-2.666, 6.494, -15.265], [3.586, 8.606, -15.262], [1.497, 4.434, -15.245], [-0.586, 10.68, -15.228], [-0.69, 2.956, -14.414], [-4.64, 10.051, -14.366], [-2.558, 3.893, -14.344], [-2.769, 9.109, -14.312], [-2.709, 11.621, -14.318], [1.393, 7.105, -14.281], [-0.491, 8.041, -14.243], [-6.752, 5.966, -14.247], [1.507, 9.676, -14.258], [-0.587, 5.504, -14.196], [-4.734, 7.512, -14.179], [-4.818, 4.974, -14.149], [1.496, 4.449, -13.221], [-0.466, 0.36, -13.198], [-0.658, 10.777, -13.166], [-2.66, 6.446, -13.132], [2.756, 6.492, -12.251], [0.119, 2.638, -12.234], [-6.414, 4.441, -12.129], [-1.857, 8.585, -12.115], [-3.273, 4.207, -12.105], [0.931, 8.473, -11.81], [-2.139, 6.197, -10.386], [-2.068, 2.217, -10.253], [-2.005, 10.606, -10.253], [-6.237, 6.586, -10.131], [2.134, 5.296, -9.969], [-0.036, 6.208, -8.73], [-4.094, 10.376, -8.635], [-4.098, 6.232, -8.602], [-4.136, 2.163, -8.562], [-0.033, 2.071, -8.554], [-4.17, 4.196, -7.208], [-4.072, 8.312, -7.246], [-0.03, -0.016, -7.252], [-0.037, 4.176, -7.248], [0.007, 8.31, -7.325], [-6.26, 4.162, -5.9], [-6.215, 8.326, -5.943], [2.052, 8.296, -5.925], [-2.088, 4.163, -5.882], [-2.022, 8.301, -5.9], [-2.078, 10.389, -4.298], [-6.233, 6.233, -4.298], [2.078, 6.233, -4.298], [-2.078, 2.078, -4.298], [-2.078, 6.233, -4.298], [-4.156, 2.078, -2.695], [-4.156, 6.233, -2.695], [-4.156, 10.389, -2.695], [0.0, 2.078, -2.695], [0.0, 6.233, -2.695], [-4.156, 4.156, -1.348], [-4.156, 8.311, -1.348], [0.0, 0.0, -1.348], [0.0, 4.156, -1.348], [0.0, 8.311, -1.348], [-6.233, 4.156, 0.0], [-6.233, 8.311, 0.0], [2.078, 8.311, 0.0], [-2.078, 4.156, 0.0], [-2.078, 8.311, 0.0], [-2.078, 10.389, 1.603], [-6.233, 6.233, 1.603], [2.078, 6.233, 1.603], [-2.078, 2.078, 1.603], [-2.078, 6.233, 1.603], [-4.156, 2.078, 3.206], [-4.156, 6.233, 3.206], [-4.156, 10.389, 3.206], [0.0, 2.078, 3.206], [0.0, 6.233, 3.206], [-4.156, 4.156, 4.554], [-4.156, 8.311, 4.554], [0.0, 0.0, 4.554], [0.0, 4.156, 4.554], [0.0, 8.311, 4.554], [-6.233, 4.154, 5.92], [-6.196, 8.188, 5.937], [2.089, 8.236, 5.874], [-2.093, 4.223, 5.875], [-2.116, 8.414, 5.948], [-2.088, 2.075, 7.321], [2.277, 6.131, 7.458], [-2.239, 6.313, 7.486], [-2.218, 10.488, 7.635], [-6.092, 6.13, 7.648], [0.029, 6.221, 8.779], [-0.067, 1.946, 8.958], [-4.106, 2.21, 8.97], [-4.23, 10.46, 9.4], [-4.073, 6.143, 9.436], [0.092, 8.334, 9.948], [-0.077, 4.128, 9.972], [-4.036, 8.341, 10.79], [-0.293, 0.232, 10.788], [-3.887, 3.866, 10.853], [-6.244, 4.277, 11.281], [1.823, 4.244, 11.431], [-1.691, 7.883, 11.462], [-1.479, 3.571, 11.893], [1.481, 8.745, 11.906], [-5.206, 6.277, 12.272], [-3.253, 2.553, 13.245], [-0.96, 1.501, 13.259], [-1.095, 9.369, 13.304], [-3.194, 5.206, 13.302], [-5.102, 3.565, 13.326], [-7.388, 4.694, 13.339], [-3.183, 7.731, 13.353], [3.187, 7.187, 13.347], [1.001, 3.039, 13.37], [-5.14, 8.814, 13.393], [1.076, 5.693, 13.41], [-1.053, 6.636, 13.433], [-1.061, 4.17, 14.217], [1.007, 8.217, 14.233], [-3.124, 10.33, 14.335], [-5.236, 6.218, 14.313], [-2.096, 2.041, 15.389], [-6.244, 4.125, 15.452], [-1.56, 8.238, 15.458], [1.546, 4.129, 15.484], [-3.657, 4.105, 15.482], [-2.614, 6.196, 15.492], [-0.517, 10.363, 15.497], [3.615, 8.287, 15.498], [2.57, 6.185, 15.506], [-4.17, 8.248, 15.524], [0.484, 2.014, 15.526], [-0.006, 6.174, 15.534], [-3.127, 10.353, 16.492], [1.027, 8.274, 16.543], [-1.071, 4.098, 16.55], [-5.222, 6.179, 16.66], [-3.122, 5.138, 17.674], [1.006, 3.09, 17.678], [-1.063, 9.301, 17.664], [3.108, 7.23, 17.679], [-5.223, 8.803, 17.686], [-1.07, 6.716, 17.684], [-7.303, 4.63, 17.664], [-3.14, 2.548, 17.648], [-3.115, 7.745, 17.686], [1.037, 5.668, 17.69], [-5.208, 3.578, 17.661], [-1.06, 1.514, 17.653], [-5.216, 6.186, 18.706], [-1.061, 4.107, 18.739], [-3.13, 10.342, 18.767], [1.019, 8.267, 18.745], [-2.606, 6.204, 19.863], [1.546, 4.13, 19.866], [-0.53, 10.356, 19.857], [3.624, 8.284, 19.862], [-4.175, 8.263, 19.87], [-0.021, 6.188, 19.875], [-6.25, 4.114, 19.862], [-2.097, 2.035, 19.86], [-1.582, 8.252, 19.864], [2.571, 6.175, 19.865], [-3.662, 4.09, 19.862], [0.488, 2.014, 19.861], [-5.215, 6.184, 21.024], [-1.062, 4.106, 21.003], [-3.134, 10.342, 20.983], [1.018, 8.266, 20.988], [-3.127, 5.154, 22.048], [1.012, 3.068, 22.044], [-1.056, 9.298, 22.06], [3.098, 7.234, 22.053], [-5.223, 8.794, 22.064], [-1.064, 6.713, 22.075], [-7.303, 4.631, 22.066], [-3.144, 2.55, 22.066], [-3.123, 7.744, 22.068], [1.027, 5.668, 22.071], [-5.207, 3.581, 22.065], [-1.055, 1.507, 22.069], [-5.214, 6.185, 23.093], [-1.062, 4.108, 23.115], [-3.134, 10.342, 23.111], [1.017, 8.261, 23.133], [-2.615, 6.182, 24.258], [1.535, 4.107, 24.208], [-0.548, 10.322, 24.247], [3.611, 8.266, 24.26], [-4.15, 8.262, 24.257], [-0.042, 6.194, 24.29], [-6.267, 4.115, 24.271], [-2.092, 2.026, 24.286]]}, "structure_relaxed_in_r2scan": {"lattice_angstrom": [[4.156, 8.311, 0.0], [-8.311, 4.156, 0.0], [3.818, 1.793, 40.674]], "species": ["Cr", "Cr", "Cr", "Cr", "Cr", "Cr", "Cr", "Cr", "Cr", "Cr", "Cr", "Cr", "Si", "Cr", "Cr", "Cr", "Si", "Si", "Si", "Cr", "Cr", "Cr", "Cr", "Cr", "As", "As", "As", "As", "As", "In", "In", "In", "In", "In", "In", "As", "As", "As", "As", "As", "Al", "Al", "Al", "Al", "Al", "As", "As", "As", "As", "As", "In", "In", "In", "In", "In", "As", "As", "As", "As", "As", "Al", "Al", "Al", "Al", "Al", "As", "As", "As", "As", "As", "In", "In", "In", "In", "In", "As", "As", "As", "As", "As", "Al", "Al", "Al", "Al", "Al", "As", "As", "As", "As", "As", "In", "In", "In", "In", "In", "As", "As", "As", "As", "As", "Al", "Al", "Al", "Al", "Al", "As", "As", "As", "As", "As", "Cr", "Cr", "Cr", "Si", "Si", "Cr", "Cr", "Cr", "Si", "Si", "Cr", "Cr", "Cr", "Cr", "Cr", "Cr", "Cr", "Si", "Si", "Cr", "Cr", "Cr", "Cr", "Cr", "Cr", "Cr", "Si", "Cr", "Si", "Cr", "Cr", "Cr", "Cr", "Si", "Si", "Si", "Si", "Cr", "Cr", "Cr", "Cr", "Cr", "Cr", "Cr", "Cr", "Cr", "Cr", "Cr", "Cr", "Cr", "Cr", "Cr", "Cr", "Si", "Si", "Si", "Si", "Cr", "Cr", "Cr", "Cr", "Cr", "Cr", "Cr", "Cr", "Si", "Si", "Si", "Si", "Cr", "Cr", "Cr", "Cr", "Cr", "Cr", "Cr", "Cr", "Cr", "Cr", "Cr", "Cr", "Cr", "Cr", "Cr", "Cr", "Si", "Si", "Si", "Si"], "cartesian_positions_angstrom": [[-3.321, 10.645, -16.467], [-1.224, 4.453, -16.43], [0.852, 8.594, -16.434], [-5.391, 6.492, -16.382], [-2.8, 6.474, -15.242], [3.453, 8.592, -15.241], [1.364, 4.419, -15.224], [-0.714, 10.67, -15.23], [-0.823, 2.943, -14.373], [-4.748, 10.035, -14.326], [-2.711, 3.869, -14.301], [-2.907, 9.107, -14.276], [-2.828, 11.612, -14.253], [1.269, 7.094, -14.251], [-0.624, 8.038, -14.219], [-6.901, 5.959, -14.241], [1.377, 9.667, -14.25], [-0.714, 5.494, -14.106], [-4.871, 7.483, -14.1], [-4.947, 4.944, -14.147], [1.393, 4.417, -13.121], [-0.596, 0.37, -13.129], [-0.803, 10.758, -13.076], [-2.815, 6.421, -13.059], [2.611, 6.489, -12.232], [-0.034, 2.657, -12.192], [-6.502, 4.504, -12.085], [-1.954, 8.54, -12.099], [-3.381, 4.192, -12.056], [0.853, 8.536, -11.81], [-2.108, 6.148, -10.368], [-2.076, 2.266, -10.239], [-2.024, 10.58, -10.272], [-6.224, 6.601, -10.157], [2.11, 5.293, -9.949], [-0.034, 6.214, -8.691], [-4.101, 10.375, -8.63], [-4.094, 6.215, -8.599], [-4.162, 2.141, -8.566], [-0.019, 2.067, -8.556], [-4.172, 4.181, -7.206], [-4.072, 8.301, -7.248], [-0.025, -0.012, -7.253], [-0.036, 4.155, -7.238], [0.004, 8.312, -7.297], [-6.262, 4.16, -5.891], [-6.211, 8.324, -5.93], [2.06, 8.298, -5.913], [-2.09, 4.158, -5.872], [-2.033, 8.302, -5.886], [-2.078, 10.389, -4.298], [-6.233, 6.233, -4.298], [2.078, 6.233, -4.298], [-2.078, 2.078, -4.298], [-2.078, 6.233, -4.298], [-4.156, 2.078, -2.695], [-4.156, 6.233, -2.695], [-4.156, 10.389, -2.695], [0.0, 2.078, -2.695], [0.0, 6.233, -2.695], [-4.156, 4.156, -1.348], [-4.156, 8.311, -1.348], [0.0, 0.0, -1.348], [0.0, 4.156, -1.348], [0.0, 8.311, -1.348], [-6.233, 4.156, 0.0], [-6.233, 8.311, 0.0], [2.078, 8.311, 0.0], [-2.078, 4.156, 0.0], [-2.078, 8.311, 0.0], [-2.078, 10.389, 1.603], [-6.233, 6.233, 1.603], [2.078, 6.233, 1.603], [-2.078, 2.078, 1.603], [-2.078, 6.233, 1.603], [-4.156, 2.078, 3.206], [-4.156, 6.233, 3.206], [-4.156, 10.389, 3.206], [0.0, 2.078, 3.206], [0.0, 6.233, 3.206], [-4.156, 4.156, 4.554], [-4.156, 8.311, 4.554], [0.0, 0.0, 4.554], [0.0, 4.156, 4.554], [0.0, 8.311, 4.554], [-6.232, 4.164, 5.918], [-6.201, 8.204, 5.923], [2.089, 8.239, 5.868], [-2.091, 4.222, 5.865], [-2.113, 8.397, 5.934], [-2.079, 2.077, 7.322], [2.274, 6.137, 7.461], [-2.232, 6.302, 7.488], [-2.196, 10.472, 7.614], [-6.11, 6.154, 7.644], [0.025, 6.244, 8.786], [-0.072, 1.979, 8.974], [-4.094, 2.224, 8.971], [-4.205, 10.456, 9.372], [-4.097, 6.148, 9.42], [0.108, 8.358, 9.966], [-0.109, 4.162, 10.003], [-4.035, 8.337, 10.768], [-0.288, 0.227, 10.768], [-3.925, 3.886, 10.86], [-6.267, 4.258, 11.291], [1.842, 4.306, 11.402], [-1.685, 7.856, 11.454], [-1.591, 3.703, 11.885], [1.578, 8.592, 11.908], [-5.196, 6.264, 12.228], [-3.278, 2.52, 13.243], [-0.936, 1.567, 13.26], [-1.131, 9.367, 13.288], [-3.199, 5.233, 13.308], [-5.093, 3.558, 13.321], [-7.418, 4.738, 13.346], [-3.216, 7.778, 13.344], [3.165, 7.215, 13.378], [1.043, 3.073, 13.329], [-5.142, 8.847, 13.394], [1.032, 5.796, 13.359], [-1.031, 6.6, 13.407], [-1.036, 4.13, 14.253], [0.995, 8.317, 14.284], [-3.108, 10.385, 14.293], [-5.24, 6.23, 14.317], [-2.088, 2.067, 15.413], [-6.248, 4.128, 15.451], [-1.568, 8.266, 15.458], [1.577, 4.142, 15.475], [-3.667, 4.134, 15.475], [-2.62, 6.223, 15.484], [-0.522, 10.38, 15.505], [3.632, 8.316, 15.509], [2.573, 6.193, 15.509], [-4.151, 8.286, 15.523], [0.515, 2.043, 15.521], [0.006, 6.202, 15.508], [-3.122, 10.382, 16.484], [1.028, 8.312, 16.507], [-1.054, 4.119, 16.503], [-5.216, 6.208, 16.608], [-3.118, 5.161, 17.668], [1.013, 3.12, 17.681], [-1.058, 9.315, 17.659], [3.103, 7.258, 17.668], [-5.208, 8.825, 17.686], [-1.064, 6.726, 17.671], [-7.296, 4.656, 17.661], [-3.128, 2.572, 17.658], [-3.119, 7.773, 17.689], [1.037, 5.7, 17.678], [-5.208, 3.598, 17.659], [-1.061, 1.548, 17.668], [-5.206, 6.212, 18.734], [-1.061, 4.134, 18.751], [-3.132, 10.365, 18.763], [1.027, 8.291, 18.761], [-2.609, 6.225, 19.865], [1.552, 4.149, 19.872], [-0.527, 10.372, 19.856], [3.621, 8.305, 19.857], [-4.173, 8.288, 19.872], [-0.017, 6.21, 19.864], [-6.251, 4.133, 19.864], [-2.094, 2.061, 19.87], [-1.578, 8.279, 19.868], [2.576, 6.208, 19.863], [-3.664, 4.122, 19.862], [0.5, 2.041, 19.863], [-5.21, 6.212, 20.991], [-1.052, 4.138, 20.968], [-3.131, 10.364, 20.967], [1.018, 8.289, 20.967], [-3.119, 5.174, 22.045], [1.01, 3.093, 22.042], [-1.055, 9.324, 22.064], [3.104, 7.264, 22.051], [-5.216, 8.821, 22.059], [-1.054, 6.738, 22.064], [-7.289, 4.654, 22.065], [-3.132, 2.573, 22.065], [-3.122, 7.767, 22.06], [1.026, 5.694, 22.061], [-5.206, 3.61, 22.061], [-1.056, 1.536, 22.067], [-5.203, 6.204, 23.128], [-1.065, 4.136, 23.161], [-3.133, 10.374, 23.153], [1.027, 8.291, 23.171], [-2.618, 6.207, 24.267], [1.541, 4.126, 24.203], [-0.546, 10.34, 24.254], [3.617, 8.284, 24.278], [-4.162, 8.285, 24.256], [-0.029, 6.215, 24.29], [-6.252, 4.137, 24.28], [-2.087, 2.055, 24.299]]}}], "notes_on_the_results": {"notes": ["in cell 1 the two interfaces together are rich in the semiconductor's anions, as the search could choose among a face's endings and add atoms; a real contact with fewer to draw on could have another barrier", "the search could add or remove atoms at the chemical potentials given, as if from a reservoir, and the interface energy includes what that gained; had the two crystals been their only source, with pure elements left over or the alloy's proportions shifted, the same cells would give 2.14 J/m², or less if those elements reacted in turn", "along (001) this ordered alloy is a stack of pure planes, and the search tried only three of each face's four endings, so which parent compound's layer meets the contact, and a surplus of up to a plane, may come from that limit or from only a slight preference"]}, "run_times": ["structure search with the learned potential PET-MAD (199 atoms): 1,793 s on 16 vCPUs (AMD EPYC).", "r²SCAN relaxation in our DFT code (199 atoms): 578 s on 16 vCPUs (AMD EPYC).", "r²SCAN single point in our DFT code (199 atoms): 653 s on 60 vCPUs (AMD EPYC)."]}